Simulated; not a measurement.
{"material": "amorphous Hf₀.₈Al₀.₂O₁.₁₆N₀.₅ on GaN", "family": "amorphous insulators on GaN and silicon carbide", "design": {"channel": "GaN", "host": "Hf", "guest": "Al", "share": 0.2, "nitrogen": 0.3}, "what": "one cell of amorphous Hf₀.₈Al₀.₂O₁.₁₆N₀.₅", "formula": "Al8Hf32N20O46", "method": "Quenched from the melt with the learned potential PET-MAD, which also gave the vibrations, and relaxed with its cell in r²SCAN (our DFT code). The gap with vibrations is from one snapshot, so its difference from the gap at rest is noisy. A gap is at Γ. It passes over one filled level for every 20 anions, and up to as many empty ones that are spread over fewer than ten atoms. The optical permittivity is from r²SCAN in VASP.", "check_against_measurements": {"summary": "Barriers for holes were compared with 18 photoemission values from three groups, mostly of simple oxides on GaN. A change of insulator within one group's values was 0.63 eV off, against 1.03 eV for predicting no change, but among the metal oxides alone it was hardly better than predicting no change. Barriers for electrons failed the same check (1.6 eV off, no better than no change), and oxynitrides, the interface's own dipole and the other properties are unchecked.", "properties": {"barrier for holes": {"bar": "missed, with an error in a change of 0.63 eV, where 0.5 was allowed and predicting no change gives 1.03", "least_change_taken_as_resolved": "0.65 eV"}}, "failed": {"barrier for electrons": "an error in a change of 1.63 eV, against a bar of 0.50 and 1.60 for predicting no change"}}, "known_limit": "Against 12 measured cases on GaN and SiC, ten of this method's conduction edges were within about 0.8 eV, as often high as low. MgO's was about 3 eV too low, and that of an oxide of Al and Ti 1.5 eV too high. So a change in the barrier for electrons between insulators was no better than predicting none.", "caveats": ["By our own rule, a cell is partly crystallised if its cations' strongest Bragg peak is over half a perfect crystal's. Glassy ones have 0.15 to 0.4 of it, and some lie between.", "The hybrid's gaps of these glasses can miss those of real films by about 2 eV either way. Silica's is 9.9 eV against a measured 8.9 (Afanas'ev and Stesmans, 2000), and MgO's barriers on GaN are 2.3 eV for holes and 0.1 for electrons, against a measured 1.2 and 2.8 (Supardan and colleagues, 2019)."], "quench_ps": 14.1, "partly_crystallised": false, "density_g_cm3": 8.452, "optical_permittivity_zz": 4.726, "gap_ev": {"r2scan": 3.518, "hse06": 4.391, "dielectric_dependent_pbe0": 4.814, "dielectric_dependent_pbe0_with_vibrations": 4.524}, "cations": {"Al": {"anions_around": 4.375, "median_bond_angstrom": 1.835}, "Hf": {"anions_around": 6.156, "median_bond_angstrom": 2.127}}, "largest_force_left_ev_angstrom": 0.015, "structure_from_learned_potential": {"lattice_angstrom": [[11.111, 0.0, 0.0], [0.0, 11.111, 0.0], [0.0, 0.0, 11.111]], "sites_fractional": [["O", 0.6784, 0.7615, 0.8792], ["O", 0.8309, 0.3022, 0.9641], ["O", 0.7214, 0.5587, 0.4789], ["O", 0.4442, 0.908, 0.707], ["N", 0.2323, 0.6819, 0.1152], ["N", 0.7358, 0.2207, 0.3036], ["Hf", 0.5745, 0.1763, 0.1976], ["Hf", 0.816, 0.6204, 0.8252], ["Hf", 0.8062, 0.8675, 0.5444], ["O", 0.5527, 0.1308, 0.6254], ["Hf", 0.2515, 0.4833, 0.119], ["O", 0.8836, 0.076, 0.8026], ["N", 0.7262, 0.833, 0.3728], ["Hf", 0.8883, 0.8234, 0.265], ["Hf", 0.0575, 0.416, 0.3225], ["O", 0.9486, 0.9212, 0.6554], ["Hf", 0.9998, 0.0092, 0.0655], ["Hf", 0.4377, 0.2737, 0.6481], ["N", 0.8798, 0.4942, 0.6882], ["O", 0.4176, 0.419, 0.5492], ["Al", 0.9625, 0.3551, 0.7282], ["Hf", 0.3774, 0.9915, 0.0789], ["Hf", 0.388, 0.6999, 0.2592], ["O", 0.1012, 0.9345, 0.842], ["N", 0.0423, 0.128, 0.46], ["N", 0.8933, 0.4079, 0.4081], ["Hf", 0.1259, 0.7392, 0.4611], ["O", 0.3159, 0.9783, 0.4421], ["O", 0.5888, 0.5939, 0.2935], ["N", 0.9473, 0.7467, 0.8505], ["Al", 0.625, 0.6954, 0.4149], ["O", 0.2323, 0.3393, 0.2457], ["O", 0.0486, 0.1744, 0.9951], ["O", 0.0588, 0.3836, 0.8549], ["Hf", 0.6613, 0.1496, 0.4687], ["N", 0.0633, 0.497, 0.1364], ["Al", 0.5677, 0.0068, 0.7188], ["N", 0.8999, 0.0005, 0.2201], ["O", 0.9208, 0.7514, 0.4485], ["Al", 0.3897, 0.0847, 0.3587], ["N", 0.7657, 0.7558, 0.1293], ["O", 0.6362, 0.3296, 0.5041], ["O", 0.0186, 0.8116, 0.1004], ["Hf", 0.9084, 0.5722, 0.5144], ["Hf", 0.1976, 0.1902, 0.1357], ["Hf", 0.1032, 0.7488, 0.7463], ["Al", 0.1707, 0.8416, 0.1801], ["N", 0.2952, 0.7085, 0.4192], ["O", 0.178, 0.3689, 0.4588], ["N", 0.2232, 0.8421, 0.6377], ["Hf", 0.2755, 0.9697, 0.7807], ["O", 0.3617, 0.2102, 0.4601], ["Hf", 0.3773, 0.8352, 0.523], ["Hf", 0.3506, 0.699, 0.9655], ["O", 0.494, 0.7069, 0.0871], ["O", 0.5039, 0.8072, 0.3486], ["O", 0.3484, 0.8787, 0.9264], ["O", 0.2896, 0.1085, 0.9281], ["N", 0.6409, 0.5067, 0.9655], ["O", 0.3495, 0.3507, 0.7909], ["O", 0.3737, 0.5129, 0.9838], ["O", 0.4492, 0.6559, 0.8104], ["Hf", 0.0428, 0.6555, 0.0118], ["Al", 0.7072, 0.376, 0.0363], ["O", 0.7796, 0.7167, 0.6546], ["O", 0.7458, 0.4524, 0.1708], ["O", 0.6377, 0.5572, 0.7326], ["O", 0.2954, 0.1404, 0.6904], ["Hf", 0.7481, 0.1836, 0.8469], ["O", 0.0612, 0.5812, 0.3924], ["Al", 0.6029, 0.9177, 0.2894], ["Hf", 0.2035, 0.2519, 0.8393], ["N", 0.8128, 0.0573, 0.4932], ["Hf", 0.5924, 0.7381, 0.7129], ["O", 0.8563, 0.9453, 0.9659], ["O", 0.0164, 0.2542, 0.2102], ["O", 0.6637, 0.9058, 0.6515], ["O", 0.6293, 0.045, 0.8576], ["Hf", 0.9976, 0.3622, 0.0221], ["O", 0.3345, 0.8679, 0.1995], ["N", 0.0762, 0.2361, 0.6862], ["Hf", 0.6501, 0.6149, 0.1209], ["N", 0.8162, 0.2619, 0.6917], ["Hf", 0.501, 0.4825, 0.8518], ["O", 0.0824, 0.8319, 0.3134], ["O", 0.058, 0.6459, 0.6117], ["O", 0.1798, 0.6591, 0.8819], ["O", 0.9101, 0.5347, 0.9609], ["O", 0.5831, 0.3327, 0.7583], ["Hf", 0.9089, 0.1463, 0.33], ["Hf", 0.6969, 0.8822, 0.0135], ["Hf", 0.3694, 0.3823, 0.3808], ["Hf", 0.7129, 0.4087, 0.3456], ["O", 0.2087, 0.3306, 0.0149], ["Al", 0.9347, 0.9191, 0.8216], ["N", 0.3759, 0.1392, 0.1953], ["O", 0.5217, 0.3323, 0.2908], ["O", 0.6232, 0.2423, 0.0349], ["N", 0.5737, 0.9774, 0.1252], ["O", 0.5307, 0.7159, 0.5475], ["Hf", 0.7117, 0.4149, 0.6421], ["Hf", 0.9351, 0.1129, 0.6231], ["O", 0.3593, 0.5202, 0.2601], ["Hf", 0.1789, 0.2071, 0.5347], ["N", 0.1716, 0.0039, 0.1254], ["N", 0.5519, 0.0588, 0.3595]]}, "structure_after_r2scan": {"lattice_angstrom": [[11.068, 0.211, 0.119], [0.211, 11.2, 0.096], [0.119, 0.096, 11.011]], "sites_fractional": [["O", 0.6747, 0.7597, 0.8783], ["O", 0.8331, 0.3012, 0.9564], ["O", 0.7171, 0.5621, 0.4765], ["O", 0.4487, 0.9091, 0.715], ["N", 0.2307, 0.6801, 0.1177], ["N", 0.7351, 0.2228, 0.3018], ["Hf", 0.5741, 0.1797, 0.1978], ["Hf", 0.8164, 0.6184, 0.8237], ["Hf", 0.8097, 0.8667, 0.5417], ["O", 0.5628, 0.1328, 0.6332], ["Hf", 0.2502, 0.4833, 0.1234], ["O", 0.8702, 0.0723, 0.7971], ["N", 0.7261, 0.8347, 0.372], ["Hf", 0.8885, 0.8276, 0.257], ["Hf", 0.0541, 0.4037, 0.325], ["O", 0.9533, 0.9146, 0.6564], ["Hf", 0.01, 0.0124, 0.0471], ["Hf", 0.4402, 0.2752, 0.6507], ["N", 0.882, 0.4901, 0.687], ["O", 0.4134, 0.4221, 0.553], ["Al", 0.9647, 0.3473, 0.7262], ["Hf", 0.3833, 0.9895, 0.0833], ["Hf", 0.3929, 0.698, 0.2601], ["O", 0.09, 0.9422, 0.8582], ["N", 0.0429, 0.1337, 0.4533], ["N", 0.8868, 0.4101, 0.4125], ["Hf", 0.1218, 0.7222, 0.4477], ["O", 0.3081, 0.9939, 0.4535], ["O", 0.5867, 0.5981, 0.2915], ["N", 0.941, 0.747, 0.8518], ["Al", 0.6243, 0.6998, 0.4129], ["O", 0.2332, 0.3368, 0.2467], ["O", 0.0571, 0.1785, 0.9854], ["O", 0.0608, 0.382, 0.8482], ["Hf", 0.6637, 0.1501, 0.4676], ["N", 0.0602, 0.498, 0.1374], ["Al", 0.5706, 0.005, 0.7238], ["N", 0.8996, 0.0019, 0.2093], ["O", 0.9216, 0.7487, 0.442], ["Al", 0.3932, 0.0887, 0.3649], ["N", 0.769, 0.7528, 0.1254], ["O", 0.6336, 0.3308, 0.504], ["O", 0.0226, 0.8159, 0.0937], ["Hf", 0.903, 0.5746, 0.5172], ["Hf", 0.2021, 0.1885, 0.1327], ["Hf", 0.0971, 0.7558, 0.7421], ["Al", 0.1713, 0.8414, 0.1747], ["N", 0.299, 0.7141, 0.4247], ["O", 0.1771, 0.3564, 0.4632], ["N", 0.2279, 0.8525, 0.655], ["Hf", 0.2751, 0.9689, 0.7888], ["O", 0.3723, 0.2124, 0.4692], ["Hf", 0.3702, 0.8401, 0.5259], ["Hf", 0.346, 0.6979, 0.9649], ["O", 0.4929, 0.7038, 0.0832], ["O", 0.5025, 0.8105, 0.3446], ["O", 0.3457, 0.8779, 0.9345], ["O", 0.2962, 0.1143, 0.9457], ["N", 0.6424, 0.5078, 0.9609], ["O", 0.3524, 0.3487, 0.7951], ["O", 0.3745, 0.512, 0.9857], ["O", 0.4461, 0.656, 0.8075], ["Hf", 0.039, 0.6576, 0.0118], ["Al", 0.7092, 0.3759, 0.0333], ["O", 0.7843, 0.7108, 0.6467], ["O", 0.7467, 0.4498, 0.167], ["O", 0.638, 0.5572, 0.7287], ["O", 0.3036, 0.1374, 0.7019], ["Hf", 0.7366, 0.1892, 0.8456], ["O", 0.065, 0.5681, 0.3923], ["Al", 0.6024, 0.9192, 0.2898], ["Hf", 0.2052, 0.2507, 0.843], ["N", 0.8181, 0.055, 0.4892], ["Hf", 0.5896, 0.7384, 0.7131], ["O", 0.852, 0.9477, 0.9694], ["O", 0.0142, 0.2565, 0.2043], ["O", 0.6691, 0.9034, 0.6552], ["O", 0.6279, 0.0437, 0.8633], ["Hf", 0.9975, 0.3662, 0.0202], ["O", 0.3323, 0.8633, 0.199], ["N", 0.08, 0.2224, 0.6881], ["Hf", 0.6534, 0.6164, 0.1158], ["N", 0.8197, 0.2619, 0.687], ["Hf", 0.5019, 0.4829, 0.8507], ["O", 0.0803, 0.8284, 0.3079], ["O", 0.0571, 0.653, 0.6107], ["O", 0.1766, 0.6651, 0.8809], ["O", 0.9108, 0.5344, 0.96], ["O", 0.5901, 0.3308, 0.7614], ["Hf", 0.9095, 0.1398, 0.3216], ["Hf", 0.6959, 0.8826, 0.009], ["Hf", 0.3626, 0.3834, 0.3867], ["Hf", 0.7114, 0.4111, 0.3452], ["O", 0.2057, 0.336, 0.0162], ["Al", 0.9257, 0.9194, 0.823], ["N", 0.3758, 0.1358, 0.201], ["O", 0.5151, 0.331, 0.2875], ["O", 0.6255, 0.2447, 0.0308], ["N", 0.5737, 0.976, 0.1265], ["O", 0.5291, 0.7244, 0.5474], ["Hf", 0.714, 0.4141, 0.6373], ["Hf", 0.9346, 0.1122, 0.6217], ["O", 0.3527, 0.5222, 0.2678], ["Hf", 0.1844, 0.1901, 0.5344], ["N", 0.1701, 0.0061, 0.1282], ["N", 0.5557, 0.06, 0.3628]]}, "run_times": ["r²SCAN and HSE06 on the channel's crystal in our DFT code (4 atoms): 11 s on 16 vCPUs (Intel Xeon).", "melt, quench and vibrations of the glass with PET-MAD, 6 runs (106 atoms): 945 to 2,847 s each on 4 vCPUs (AMD EPYC, Intel Xeon).", "r²SCAN relaxation of the glass in our DFT code, 6 runs (106 atoms): 215 to 670 s each on 16 vCPUs (AMD EPYC, Intel Xeon).", "levels of the glass in our DFT code, once with HSE06 and twice with dielectric-dependent PBE0, 6 runs (106 atoms): 436 to 1,176 s each on 16 vCPUs (AMD EPYC, Intel Xeon).", "melt and quench of the insulator on the channel with PET-MAD, 10 runs (282 atoms): 505 to 1,475 s each on 16 vCPUs (AMD EPYC, Intel Xeon).", "r²SCAN relaxation of the stack in our DFT code, 10 runs (372 atoms): 505 to 1,311 s each on 16 vCPUs (Intel Xeon)."]}